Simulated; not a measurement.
{"formula": "KPaO2S", "space_group": "P4mm", "property": "band gap", "method": {"name": "HSE06, without phonons or spin–orbit coupling, but for the values that name the coupling", "program": "dft", "known_error": "In our three tests on gaps that end in an empty f level, HSE06 without spin–orbit coupling lay 0 to 1.1 eV above the measured optical gap."}, "notes": ["HSE06's band edges were sought on its k-mesh, at points where the ground state's bands lie at or near their edges, and where its own levels pointed to a narrower gap. So a place that symmetry doesn't fix is usually taken from those bands, and is only rough.", "The change that spin–orbit coupling makes to the gap is from HSE06 made self-consistent with it.", "Coordinates of k are in the reciprocal axes of the conventional cell.", "The remaining notes are on the crystal's structure and ground state.", "Few compounds of Pa have been made, so a missing competing phase is likelier than usual."], "values": {"band_gap_eV": 3.65, "gap_type": "indirect", "valence_top_at": "Γ", "conduction_bottom_at": "R", "least_direct_gap_eV": 3.86, "least_direct_gap_at": "near k = (0.47, 0.47, 0.5)", "band_gap_with_spin_orbit_eV": 3.24, "least_direct_gap_with_spin_orbit_eV": 3.61}, "structure": {"cell": {"a": 4.297, "c": 5.473}, "sites": [["K", "1a", 0, 0, 0], ["Pa", "1b", 0.5, 0.5, 0.4217], ["O", "2c", 0.5, 0, 0.3973], ["S", "1b", 0.5, 0.5, 0.9147]], "relaxed_in": "r²SCAN", "starting_structure": "a calculated one from the Alexandria database"}, "ground_state": {"method": "r²SCAN", "program": "dft", "energy_above_hull_meV_per_atom": 31, "band_gap_eV": 2.5, "band_gap_with_spin_orbit_eV": 2.11, "magnetic_order": "none"}, "run_times": {"this_property": ["HSE06 single point with band energies, 2 runs (5 atoms): 7 s (32 k-points, bands at 1 k-point) and 34 s (108 k-points, bands at 4 k-points) on 16 vCPUs (Intel Xeon).", "HSE06+SOC single point with band energies (5 atoms, 32 k-points, bands at 1 k-point): 42 s on 16 vCPUs (Intel Xeon).", "Together these used 22 vCPU-minutes."]}}